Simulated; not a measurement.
{"material": "amorphous SiO₂/largely crystalline HfO₂ with an oxide layer of 50% Pm and 50% Sm, at 10.9×10¹⁴ cations/cm²", "family": "thinner and thicker dipole layers between amorphous silica and largely crystalline hafnia", "design": {"dopant": "Pm", "codopant": "Sm", "share": 50, "cations": 12}, "added_cations_1e14_per_cm2": {"Pm": 5.44, "Sm": 5.44}, "method": "Learned potentials made this structure. NEP89 quenched the two films, and PET-MAD relaxed them, and then, with every mass set to 25 u, melted the middle of the stack at 5000 K, held it at 3200 K for 4.5 ps, cooled it to 1400 K in 9 ps and then to 100 K, and relaxed it. r²SCAN in our DFT code at 500 eV (PAW, Γ point, dipole correction) then relaxed it for up to 12 steps, towards 0.12 eV/Å. Atoms tagged 0 stayed where the potentials put them, and those tagged 2 moved as one body. The undoped stacks' and crystalline oxides' values were calculated beforehand in our DFT code, with the same PAW files. A threshold shift is the vacuum step of a blank, which is the same stack with a layer of HfO₂, less this stack's. The learned potential is poor for open 4f shells, so it melted La in place of Pm, and only the DFT relaxation tells the two apart. There Pm is trivalent, with its 4f electrons held in the core, so their levels are left out of the gap. The learned potential is poor for open 4f shells, so it melted Y in place of Sm, and only the DFT relaxation tells the two apart. There Sm is trivalent, with its 4f electrons held in the core, so their levels are left out of the gap. The blank's layer has as many cations as this one. What HSE06 adds to the blank is taken from a blank with eight. No cell was tested for whether bonds still join the silica to the hafnia.", "check_against_measurements": "At this dose the method failed its check. With La, Al and Y, mean shifts from the blank were 0.37 V off, where predicting no shift gives 0.29, though the three came out in the measured order. From the stack with no layer, which wasn't the check's zero, they were 0.20 V off. The measured values were interpolated or scaled from other doses, and the other elements and quantities are unchecked at this one. No measured shift was compared for Pm. No measured shift was compared for Sm.", "limits": "There is no silicon channel, gate metal or fixed charge, and the layer was put at the interface by hand. The potentials have no explicit long-range electrostatics. PET-MAD's energies favour large dipoles more than r²SCAN's do, so it probably exaggerates differences between layers. The slab's free faces can set its gap. The melt's height is fixed by an assumed volume for each oxide, which the added thickness mostly repeats.", "note": "This is one small glass. Its step scatters from glass to glass by 0.6 to 1.2 V, depending on the layer, so only the mean of many is a prediction. A state's shares are as our DFT code divides it among the atoms, and another division would give other shares.", "caution": "Some of these results are doubtful; see the notes after them.", "zero_of_the_shifts": "The blank only adds HfO₂ to HfO₂, which should shift nothing, yet its vacuum step lies 0.41 ± 0.05 V from that of the stack with no layer, for an unknown cause. So the zero of these shifts is unsure by about that much, and those from the blank were mostly more negative than the measured ones.", "threshold_shift_of_all_cells_V": {"mean": -0.766, "standard_error": 0.071, "cells": 128, "mean_from_the_stack_with_no_layer": -0.356}, "r2SCAN": {"vacuum_step_hafnia_less_silica_eV": -0.833, "slab_gap_eV": 3.92, "highest_filled_state_shares": {"O": 0.94, "Si": 0.0, "Hf": 0.01, "Pm": 0.03, "Sm": 0.02}, "lowest_empty_state_shares": {"O": 0.4, "Si": 0.0, "Hf": 0.59, "Pm": 0.0, "Sm": 0.0}, "threshold_shift_V": -1.041, "largest_force_left_eV_per_angstrom": 0.069, "dopants": {"Pm": {"effective_coordination_number": 6.07, "oxygen_bond_angstrom": 2.42, "share_of_its_oxygens_on_Si": 0.21, "share_of_its_oxygens_on_Hf": 0.64}, "Sm": {"effective_coordination_number": 5.55, "oxygen_bond_angstrom": 2.34, "share_of_its_oxygens_on_Si": 0.44, "share_of_its_oxygens_on_Hf": 0.44}}, "Si_O_Si_bridges": 41, "oxygens_on_one_Si": 13, "O_O_bonds": 0}, "structure_from_the_learned_potentials": {"cell_angstrom": [10.5, 10.5, 30.0], "elements": "O O O O Si O O Si O Si O Si O O O O O Si Si O O Si Si Si O Si O O O Si O O O Si Si O O O Si O Si O O Si O Si O O Si O O O O O Si O O O O O O Si O Si Si O O O Si O O Si O O Hf O O O O O Hf O Hf Hf O O O Hf Hf O Hf Hf O O Hf Hf O O O O O O O O O Hf O O Hf Hf O O O O O O O Hf O O O Hf Hf Hf O Hf Hf O O O Hf O O O Hf O O O Hf O Hf O Hf O O Pm Sm Sm Pm Sm Sm Pm O O O O Pm O O O O O O O O Sm O O O Pm O Pm O Sm", "tags": "111010101100111010101010011111110101000001110000000000011001110011110001112212122212112122222111111122121221212212112121112111222212211221112122111111111111111111111111111111", "positions_angstrom": [[3.158, 5.322, 11.586], [7.84, 8.219, 9.534], [0.705, 2.439, 14.658], [5.884, 2.443, 5.311], [2.25, 2.796, 14.948], [0.564, 1.267, 5.226], [4.462, 10.296, 11.546], [8.22, 1.629, 8.111], [8.896, 5.957, 9.006], [4.051, 5.39, 10.226], [4.979, 0.571, 7.076], [3.121, 4.092, 7.494], [5.83, 4.71, 13.195], [0.338, 9.506, 9.426], [2.985, 3.716, 13.748], [8.508, 2.124, 5.071], [10.0, 9.04, 13.362], [9.2, 8.319, 5.688], [1.524, 9.155, 8.518], [8.0, 7.351, 5.082], [5.633, 0.967, 9.614], [5.835, 0.018, 8.329], [6.45, 4.565, 11.726], [1.862, 1.843, 8.588], [3.276, 1.653, 5.442], [4.273, 7.992, 8.791], [8.39, 1.959, 9.649], [3.249, 4.864, 8.918], [9.762, 6.863, 11.421], [2.134, 4.533, 12.582], [9.438, 4.207, 10.738], [1.471, 5.756, 13.421], [7.012, 6.582, 7.359], [8.922, 5.75, 10.606], [3.934, 6.487, 5.981], [2.984, 8.95, 9.112], [9.583, 1.3, 7.308], [5.411, 6.386, 5.286], [4.66, 1.943, 6.261], [0.157, 7.94, 5.039], [6.974, 6.236, 5.758], [7.056, 9.631, 12.378], [3.165, 1.513, 9.54], [8.663, 2.818, 10.988], [1.915, 0.639, 7.496], [9.534, 1.0, 5.704], [1.792, 3.168, 7.626], [2.84, 7.321, 5.121], [8.152, 7.243, 8.319], [7.395, 0.229, 7.923], [2.162, 9.77, 5.236], [4.149, 7.168, 7.422], [7.429, 4.682, 5.44], [3.195, 5.057, 6.206], [1.643, 8.293, 5.618], [1.41, 0.713, 12.251], [4.397, 6.964, 10.013], [9.048, 9.944, 5.437], [7.467, 2.858, 7.353], [7.488, 5.761, 11.393], [4.824, 8.436, 13.384], [4.383, 1.194, 10.653], [4.41, 3.12, 7.35], [1.981, 0.748, 5.851], [0.775, 1.907, 11.432], [0.73, 1.874, 9.751], [5.5, 8.988, 8.598], [1.303, 3.417, 11.795], [7.337, 3.072, 5.745], [9.196, 7.953, 7.291], [1.437, 8.235, 7.215], [5.464, 9.79, 12.764], [0.134, 2.848, 17.228], [0.276, 8.8, 21.354], [2.097, 0.492, 24.533], [0.344, 6.89, 24.957], [2.5, 3.394, 19.054], [2.1, 9.739, 22.949], [7.208, 9.052, 20.501], [5.598, 9.746, 22.946], [9.096, 0.493, 24.531], [5.597, 7.219, 23.146], [8.705, 5.867, 18.117], [5.597, 0.496, 24.53], [10.055, 9.956, 16.054], [5.097, 8.779, 18.916], [5.597, 1.969, 23.14], [5.93, 4.546, 20.702], [7.348, 8.333, 23.429], [7.348, 4.45, 24.902], [5.597, 5.745, 24.534], [0.349, 3.078, 23.431], [3.848, 4.45, 24.906], [5.205, 6.243, 20.182], [7.219, 8.692, 18.291], [2.082, 4.265, 20.863], [2.209, 8.593, 18.99], [0.012, 5.823, 16.791], [0.605, 0.33, 19.515], [8.904, 4.709, 14.202], [0.347, 4.448, 24.902], [9.098, 7.214, 23.136], [7.82, 5.192, 19.853], [7.35, 6.893, 24.956], [5.484, 3.656, 18.96], [7.348, 3.082, 23.428], [2.097, 7.211, 23.143], [4.735, 6.131, 15.572], [3.846, 8.331, 23.433], [1.234, 4.532, 17.76], [7.348, 9.7, 24.904], [0.346, 9.698, 24.9], [7.335, 3.185, 21.389], [2.097, 1.961, 23.142], [8.55, 10.423, 18.326], [3.723, 8.502, 21.244], [3.845, 6.891, 24.961], [1.884, 9.655, 20.653], [9.098, 1.964, 23.142], [3.166, 1.468, 14.871], [3.968, 3.438, 21.228], [9.129, 3.766, 20.576], [3.847, 3.082, 23.431], [3.602, 7.164, 19.498], [2.319, 6.118, 20.586], [10.458, 0.829, 17.632], [2.097, 5.742, 24.535], [5.597, 4.497, 22.948], [3.847, 1.641, 24.957], [3.849, 9.7, 24.906], [4.146, 2.064, 19.47], [7.346, 1.643, 24.955], [9.095, 9.742, 22.946], [4.493, 2.359, 11.718], [5.311, 9.805, 20.663], [9.098, 4.491, 22.945], [0.347, 1.64, 24.96], [8.183, 4.322, 16.85], [9.45, 3.34, 15.532], [0.425, 3.183, 21.358], [9.097, 5.744, 24.529], [5.925, 1.043, 19.88], [0.348, 8.328, 23.428], [2.1, 4.49, 22.95], [10.445, 4.869, 19.326], [7.03, 1.938, 17.663], [4.439, 4.549, 17.028], [1.05, 10.348, 14.305], [9.06, 9.299, 11.08], [9.856, 6.696, 13.614], [6.907, 5.572, 15.145], [4.051, 10.234, 16.357], [9.199, 7.807, 18.349], [5.774, 3.448, 15.756], [4.492, 1.565, 17.599], [2.801, 6.005, 17.906], [7.951, 9.682, 14.793], [8.429, 1.706, 15.716], [2.486, 3.77, 16.233], [8.102, 7.368, 14.726], [9.65, 1.84, 11.828], [1.741, 0.18, 16.996], [5.415, 4.594, 10.468], [5.565, 0.36, 14.05], [7.008, 6.785, 17.502], [3.475, 7.005, 14.12], [3.463, 0.526, 20.541], [2.248, 8.557, 15.124], [6.496, 9.786, 16.754], [0.801, 8.159, 17.188], [8.914, 2.267, 19.375], [9.031, 0.09, 20.656], [7.261, 3.123, 11.732], [5.067, 2.535, 13.804]]}, "structure_after_r2SCAN": {"cell_angstrom": [10.5, 10.5, 30.0], "elements": "O O O O Si O O Si O Si O Si O O O O O Si Si O O Si Si Si O Si O O O Si O O O Si Si O O O Si O Si O O Si O Si O O Si O O O O O Si O O O O O O Si O Si Si O O O Si O O Si O O Hf O O O O O Hf O Hf Hf O O O Hf Hf O Hf Hf O O Hf Hf O O O O O O O O O Hf O O Hf Hf O O O O O O O Hf O O O Hf Hf Hf O Hf Hf O O O Hf O O O Hf O O O Hf O Hf O Hf O O Pm Sm Sm Pm Sm Sm Pm O O O O Pm O O O O O O O O Sm O O O Pm O Pm O Sm", "tags": "111010101100111010101010011111110101000001110000000000011001110011110001112212122212112122222111111122121221212212112121112111222212211221112122111111111111111111111111111111", "positions_angstrom": [[3.226, 5.319, 11.528], [7.813, 8.184, 9.539], [0.729, 2.408, 14.406], [5.884, 2.443, 5.311], [2.276, 2.723, 14.74], [0.564, 1.267, 5.226], [4.486, 10.356, 11.502], [8.22, 1.629, 8.111], [8.914, 5.939, 8.946], [4.104, 5.406, 10.164], [4.979, 0.571, 7.076], [3.121, 4.092, 7.494], [5.752, 4.811, 13.055], [0.322, 9.519, 9.396], [3.031, 3.629, 13.557], [8.508, 2.124, 5.071], [9.928, 9.054, 13.163], [9.2, 8.319, 5.688], [1.522, 9.186, 8.5], [8.0, 7.351, 5.082], [5.632, 1.003, 9.575], [5.835, 0.018, 8.329], [6.473, 4.623, 11.641], [1.862, 1.843, 8.588], [3.276, 1.653, 5.442], [4.262, 8.014, 8.777], [8.372, 1.976, 9.647], [3.254, 4.878, 8.899], [9.836, 6.894, 11.294], [2.171, 4.452, 12.425], [9.457, 4.214, 10.693], [1.467, 5.618, 13.281], [7.012, 6.582, 7.359], [8.968, 5.762, 10.544], [3.934, 6.487, 5.981], [2.98, 8.979, 9.093], [9.583, 1.3, 7.308], [5.411, 6.386, 5.286], [4.66, 1.943, 6.261], [0.157, 7.94, 5.039], [6.974, 6.236, 5.758], [7.126, 9.704, 12.232], [3.146, 1.505, 9.519], [8.67, 2.841, 10.974], [1.915, 0.639, 7.496], [9.534, 1.0, 5.704], [1.792, 3.168, 7.626], [2.84, 7.321, 5.121], [8.152, 7.243, 8.319], [7.395, 0.229, 7.923], [2.162, 9.77, 5.236], [4.149, 7.168, 7.422], [7.429, 4.682, 5.44], [3.195, 5.057, 6.206], [1.643, 8.293, 5.618], [1.457, 0.668, 12.039], [4.39, 6.993, 10.0], [9.048, 9.944, 5.437], [7.467, 2.858, 7.353], [7.554, 5.793, 11.365], [4.941, 8.37, 13.177], [4.385, 1.24, 10.599], [4.41, 3.12, 7.35], [1.981, 0.748, 5.851], [0.772, 1.882, 11.316], [0.661, 1.833, 9.655], [5.499, 8.993, 8.594], [1.369, 3.382, 11.567], [7.337, 3.072, 5.745], [9.196, 7.953, 7.291], [1.437, 8.235, 7.215], [5.535, 9.761, 12.627], [0.142, 2.776, 16.928], [0.219, 8.727, 20.946], [2.052, 0.39, 24.123], [0.3, 6.788, 24.547], [2.618, 3.416, 18.639], [2.056, 9.637, 22.539], [7.207, 8.892, 20.205], [5.553, 9.644, 22.535], [9.052, 0.391, 24.121], [5.553, 7.117, 22.736], [8.755, 5.821, 17.863], [5.552, 0.394, 24.12], [9.992, 9.784, 15.836], [5.09, 8.594, 18.597], [5.552, 1.867, 22.73], [5.933, 4.45, 20.315], [7.304, 8.231, 23.019], [7.303, 4.348, 24.492], [5.552, 5.643, 24.124], [0.304, 2.976, 23.021], [3.804, 4.348, 24.496], [4.957, 5.765, 19.197], [7.22, 8.594, 17.974], [2.065, 4.17, 20.456], [2.17, 8.597, 18.616], [-0.014, 5.808, 16.386], [0.562, 0.304, 19.222], [8.871, 4.633, 13.977], [0.303, 4.346, 24.492], [9.053, 7.112, 22.726], [7.792, 5.164, 19.602], [7.306, 6.791, 24.546], [5.663, 3.308, 18.715], [7.304, 2.98, 23.018], [2.053, 7.109, 22.733], [4.729, 6.141, 15.483], [3.802, 8.229, 23.023], [1.201, 4.52, 17.369], [7.303, 9.598, 24.494], [0.301, 9.596, 24.49], [7.286, 3.06, 20.988], [2.053, 1.859, 22.731], [8.498, 10.306, 18.039], [3.692, 8.344, 20.862], [3.801, 6.789, 24.551], [1.832, 9.618, 20.289], [9.054, 1.862, 22.731], [3.181, 1.381, 14.664], [3.936, 3.317, 20.857], [9.096, 3.638, 20.194], [3.802, 2.98, 23.021], [3.492, 7.113, 19.106], [2.276, 6.031, 20.238], [10.399, 0.753, 17.322], [2.052, 5.64, 24.124], [5.552, 4.395, 22.537], [3.802, 1.539, 24.547], [3.804, 9.598, 24.496], [4.166, 1.906, 19.136], [7.302, 1.541, 24.544], [9.05, 9.64, 22.536], [4.506, 2.471, 11.564], [5.298, 9.651, 20.318], [9.054, 4.389, 22.535], [0.303, 1.538, 24.55], [8.25, 4.235, 16.647], [9.416, 3.25, 15.287], [0.401, 3.083, 20.95], [9.052, 5.642, 24.118], [5.938, 0.828, 19.508], [0.304, 8.226, 23.018], [2.055, 4.388, 22.54], [10.405, 4.773, 18.958], [6.981, 1.741, 17.399], [4.47, 4.573, 17.042], [1.077, 10.317, 14.14], [9.117, 9.226, 11.004], [9.921, 6.675, 13.573], [6.916, 5.588, 15.034], [4.105, 10.13, 15.976], [9.247, 7.748, 18.047], [5.828, 3.39, 15.681], [4.496, 1.356, 17.292], [2.569, 6.105, 17.515], [7.975, 9.666, 14.574], [8.456, 1.565, 15.49], [2.517, 3.721, 15.988], [8.121, 7.432, 14.65], [9.672, 1.87, 11.806], [1.669, 0.118, 16.655], [5.508, 4.66, 10.33], [5.599, 0.247, 13.982], [7.031, 6.68, 17.257], [3.553, 6.847, 13.85], [3.48, 0.399, 20.239], [2.265, 8.45, 14.905], [6.462, 9.712, 16.475], [0.829, 8.085, 16.869], [8.87, 2.126, 19.018], [9.021, -0.078, 20.276], [7.267, 3.162, 11.725], [5.167, 2.503, 13.7]]}, "notes_on_the_results": {"known_limit": "Where our DFT code holds a lanthanide's 4f shell in the core, it uses pslibrary's PAW files with an added f projector. That projector was set by agreement with VASP, so a repeat in VASP isn't wholly independent. "}, "run_times": ["melt and quench of 2 cells with the learned potential PET-MAD, 64 runs (174 atoms): 3,325 to 5,804 s each on 4 vCPUs (AMD EPYC, Intel Xeon).", "r²SCAN relaxation in our DFT code, 128 runs (174 atoms): 193 to 1,130 s each on 16 vCPUs (AMD EPYC, Intel Xeon).", "HSE06 single point in our DFT code, 4 runs (174 atoms): 570 to 1,102 s each on 16 vCPUs (AMD EPYC, Intel Xeon)."]}